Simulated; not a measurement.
{"formula": "AgCu2PS4", "space_group": "Pmn2_1", "property": "Raman spectrum", "method": {"name": "harmonic modes at Γ, from force constants, Born charges and Raman tensors by perturbation theory in r²SCAN, with Placzek's formula for a powder's areas at 532 nm and 300 K, off resonance", "program": "The DFT code, with our own scripts for the modes, their symmetries and their areas", "known_error": "In our tests on 40 insulators, half of 110 measured Raman lines were met within 1.4%, and nine in ten within 7%; the line of largest area was the one that is measured strongest in 8 of 10 crystals (whose spectra we took from memory), and no efficiency was set against a measured one."}, "notes": ["Strongest means of largest area. Widths aren't calculated, and a narrow line may stand taller.", "Only a few kinds of bond are examined in naming a mode's motion, so it may also stretch others.", "The remaining notes are on the crystal's structure and ground state.", "r²SCAN puts Cu's and Ag's filled d levels too high, so such a compound's gap is typically 0.6 to 1.1 eV too narrow, and can close."], "caution": "Some of these results are doubtful; see the notes after them.", "structure": {"cell": {"a": 7.634, "b": 6.267, "c": 6.176}, "sites": [["Ag", "2a", 0, 0.1481, 0], ["Cu", "4b", 0.2486, 0.3189, 0.501], ["P", "2a", 0, 0.813, 0.5087], ["S", "2a", 0, 0.1344, 0.5936], ["S", "2a", 0, 0.7789, 0.1741], ["S", "4b", 0.2204, 0.6624, 0.6334]], "relaxed_in": "r²SCAN", "starting_structure": "a calculated one from the Materials Project"}, "values": {"lines_allowed_by_symmetry": 45, "strongest_line_cm-1": 384, "strongest_line_percent_of_area": 46, "strongest_line_efficiency_1e-9_per_cm_per_sr": 8900, "total_efficiency_1e-9_per_cm_per_sr": 19000, "lines": [{"frequency_cm-1": 39, "symmetry": "A2", "area_percent_of_strongest": null, "kinetic_energy_and_motion": "Ag 82%"}, {"frequency_cm-1": 45, "symmetry": "B1", "area_percent_of_strongest": null, "kinetic_energy_and_motion": "Ag 54%, Cu 33%"}, {"frequency_cm-1": 53, "symmetry": "A1", "area_percent_of_strongest": 1, "kinetic_energy_and_motion": "Ag 89%"}, {"frequency_cm-1": 58, "symmetry": "B2", "area_percent_of_strongest": "<1", "kinetic_energy_and_motion": "Ag 64%, Cu 24%"}, {"frequency_cm-1": 60, "symmetry": "A2", "area_percent_of_strongest": "<1", "kinetic_energy_and_motion": "Cu 79%, S 21%"}, {"frequency_cm-1": 66, "symmetry": "A1", "area_percent_of_strongest": 2, "kinetic_energy_and_motion": "Cu 49%, Ag 34%, S 16%"}, {"frequency_cm-1": 69, "symmetry": "B2", "area_percent_of_strongest": "<1", "kinetic_energy_and_motion": "Ag 79%"}, {"frequency_cm-1": 79, "symmetry": "B1", "area_percent_of_strongest": "<1", "kinetic_energy_and_motion": "Cu 88%"}, {"frequency_cm-1": 86, "symmetry": "A2", "area_percent_of_strongest": "<1", "kinetic_energy_and_motion": "Cu 88%"}, {"frequency_cm-1": 96, "symmetry": "A1", "area_percent_of_strongest": 2, "kinetic_energy_and_motion": "Cu 54%, Ag 28%"}, {"frequency_cm-1": 101, "symmetry": "A2", "area_percent_of_strongest": 1, "kinetic_energy_and_motion": "Cu 90%"}, {"frequency_cm-1": 105, "symmetry": "B2", "area_percent_of_strongest": "<1", "kinetic_energy_and_motion": "Cu 75%, S 16%"}, {"frequency_cm-1": 114, "symmetry": "B1", "area_percent_of_strongest": 2, "kinetic_energy_and_motion": "Cu 89%"}, {"frequency_cm-1": 115, "symmetry": "A1", "area_percent_of_strongest": "<1", "kinetic_energy_and_motion": "Cu 86%"}, {"frequency_cm-1": 126, "symmetry": "B2", "area_percent_of_strongest": "<1", "kinetic_energy_and_motion": "Cu 85%"}, {"frequency_cm-1": 150, "symmetry": "B1", "area_percent_of_strongest": "<1", "kinetic_energy_and_motion": "S 46%, Cu 24%, P 18%"}, {"frequency_cm-1": 154, "symmetry": "B2", "area_percent_of_strongest": 1, "kinetic_energy_and_motion": "S 48%, Cu 35%"}, {"frequency_cm-1": 163, "symmetry": "A2", "area_percent_of_strongest": "<1", "kinetic_energy_and_motion": "S 62%, P 26%"}, {"frequency_cm-1": 182, "symmetry": "A1", "area_percent_of_strongest": 2, "kinetic_energy_and_motion": "S 44%, Cu 38%"}, {"frequency_cm-1": 187, "symmetry": "A1", "area_percent_of_strongest": "<1", "kinetic_energy_and_motion": "S 50%, Cu 24%, P 23%"}, {"frequency_cm-1": 200, "symmetry": "A1", "area_percent_of_strongest": 3, "kinetic_energy_and_motion": "S 88%"}, {"frequency_cm-1": 205, "symmetry": "B2", "area_percent_of_strongest": "<1", "kinetic_energy_and_motion": "S 54%, P 22%, Cu 19%"}, {"frequency_cm-1": 227, "symmetry": "B2", "area_percent_of_strongest": "<1", "kinetic_energy_and_motion": "S 79%, Cu 16%"}, {"frequency_cm-1": 230, "symmetry": "A2", "area_percent_of_strongest": "<1", "kinetic_energy_and_motion": "S 88%"}, {"frequency_cm-1": 235, "symmetry": "B1", "area_percent_of_strongest": "<1", "kinetic_energy_and_motion": "S 84%"}, {"frequency_cm-1": 241, "symmetry": "A2", "area_percent_of_strongest": 6, "kinetic_energy_and_motion": "S 81%, Cu 17%"}, {"frequency_cm-1": 259, "symmetry": "B2", "area_percent_of_strongest": 2, "kinetic_energy_and_motion": "S 90%"}, {"frequency_cm-1": 266, "symmetry": "A1", "area_percent_of_strongest": 6, "kinetic_energy_and_motion": "S 95%"}, {"frequency_cm-1": 275, "symmetry": "B1", "area_percent_of_strongest": "<1", "kinetic_energy_and_motion": "S 98%"}, {"frequency_cm-1": 280, "symmetry": "B2", "area_percent_of_strongest": 1, "kinetic_energy_and_motion": "S 85%"}, {"frequency_cm-1": 282, "symmetry": "A1", "area_percent_of_strongest": 5, "kinetic_energy_and_motion": "S 84%"}, {"frequency_cm-1": 290, "symmetry": "B1", "area_percent_of_strongest": 2, "kinetic_energy_and_motion": "S 85%"}, {"frequency_cm-1": 297, "symmetry": "A2", "area_percent_of_strongest": 21, "kinetic_energy_and_motion": "S 88%"}, {"frequency_cm-1": 301, "symmetry": "A1", "area_percent_of_strongest": 33, "kinetic_energy_and_motion": "S 84%"}, {"frequency_cm-1": 313, "symmetry": "A2", "area_percent_of_strongest": 4, "kinetic_energy_and_motion": "S 92%"}, {"frequency_cm-1": 314, "symmetry": "B1", "area_percent_of_strongest": 16, "kinetic_energy_and_motion": "S 86%"}, {"frequency_cm-1": 315, "symmetry": "B2", "area_percent_of_strongest": 4, "kinetic_energy_and_motion": "S 94%"}, {"frequency_cm-1": 374, "symmetry": "B2", "area_percent_of_strongest": "<1", "kinetic_energy_and_motion": "S 100%"}, {"frequency_cm-1": 384, "symmetry": "A1", "area_percent_of_strongest": 100, "kinetic_energy_and_motion": "S 100%"}, {"frequency_cm-1": 472, "symmetry": "A1", "area_percent_of_strongest": "<1", "kinetic_energy_and_motion": "P 59%, S 41%; stretches P–S"}, {"frequency_cm-1": 474, "symmetry": "A1", "area_percent_of_strongest": "<1", "kinetic_energy_and_motion": "P 60%, S 40%; stretches P–S"}, {"frequency_cm-1": 481, "symmetry": "B1", "area_percent_of_strongest": "<1", "kinetic_energy_and_motion": "P 61%, S 39%; stretches P–S"}, {"frequency_cm-1": 494, "symmetry": "A2", "area_percent_of_strongest": "<1", "kinetic_energy_and_motion": "P 61%, S 39%; stretches P–S"}, {"frequency_cm-1": 494, "symmetry": "B2", "area_percent_of_strongest": "<1", "kinetic_energy_and_motion": "P 63%, S 37%; stretches P–S"}, {"frequency_cm-1": 501, "symmetry": "B2", "area_percent_of_strongest": "<1", "kinetic_energy_and_motion": "P 62%, S 37%; stretches P–S"}], "optical_modes_by_where_symmetry_allows_them": {"Raman": "10A2", "Raman and infrared": "13A1 + 9B1 + 13B2"}, "mean_electronic_permittivity": 7.81}, "ground_state": {"method": "r²SCAN", "program": "dft", "energy_above_hull_meV_per_atom": 0, "magnetic_order": "none"}, "notes_on_the_results": {"notes": ["Its lines under 50 cm⁻¹ aren't counted among the strongest, in the shares or in the efficiencies. They lie close to the laser's own line, and their areas go nearly as the inverse square of an unsure frequency. As calculated, and in percent of the strongest line above 50 cm⁻¹, those areas are under 1 at 39 and under 1 at 45 cm⁻¹.", "In the vibration at 384 cm⁻¹, with the largest move of an atom taken as 0.1 Å, the first-order changes of length include +0.08 to +0.11 Å for P–S (2.08 Å long), −0.05 to −0.03 Å for Cu–S (2.28 to 2.31 Å long, and changing most at 2.28) and −0.03 to −0.02 Å for Ag–S (2.51 to 2.58 Å long).", "With a least direct gap of only 1.67 eV in r²SCAN, the Raman strengths are rough, and in our test a gap of 1.2 eV gave ZnO the wrong strongest line. They grow fast as a gap narrows, so any error in the gap shows in them, and a laser of 2.33 eV that is near the real gap, or above it, gives other strengths, by resonance.", "Polar modes are given at their transverse frequencies, with only the Raman area that is scattered within about 15 cm⁻¹ of those. Their longitudinal and oblique waves scatter at other frequencies, up to 515 cm⁻¹, and are left out of the lines, the total and the shares.", "A separate calculation of its harmonic spectrum, by frozen waves, found no imaginary mode at its own wavevectors."]}, "run_times": {"this_property": ["r²SCAN DFPT Γ-point phonons, permittivity and Born charges with their ground state (16 atoms, 54 k-points, further k-points of its own for the field's response): 81 s on 16 vCPUs (AMD EPYC).", "r²SCAN DFPT Raman tensors and χ⁽²⁾ with their ground state (16 atoms, 48 k-points, 336-point k-mesh for the density and further k-points of its own for the field's response): 7.4 min on 16 vCPUs (AMD EPYC).", "Together these used 2.3 vCPU-hours."]}}